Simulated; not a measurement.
{"material": "amorphous HfO₂", "defect": "interstitial F", "method": "These results are calculated by density functional theory, in the hybrid HSE06 unless a key names another functional. The film is modelled by 6 periodic cells, with no surface, which were chosen from 12 for a low energy and a wide gap. First the learned potential PET-MAD-S 1.6 quenched them from the melt at about 70 K/ps, with springs to keep hot anions from pairing. r²SCAN then aged each by keeping whichever of over 100 local disturbances lowered it, and r²SCAN+rVV10 relaxed it to zero stress. Plain r²SCAN then relaxed its atoms once more. Each site is a random hollow of a cell. The film only relaxes about the defect, and isn't melted or annealed with it, so an impurity that was there during growth may be bonded otherwise. The search can move the defect by a bond or more, and to another place at each charge. Our plane-wave PAW DFT code relaxed each charge at fixed volume and spin, first in r²SCAN (500 eV) from distorted starts and from the neighbouring charges' structures, and then in HSE06 (450 eV) from the best of those, at Γ. Spin–orbit coupling and zero-point motion are left out. Charged cells have Kumagai and Oba's correction, and vertical levels that of Gake et al., both in our own code, with the film's dielectric constants from perturbation theory in r²SCAN, at Γ in one to three of its cells.", "known_error": "In our tests, mostly on vacancies, H and main-group guests in oxides and nitrides, a site's thermodynamic level in HSE06 moved by 0.05 eV in VASP at the same structures (root mean square), by 0.2 in a cell four times as large, and by 0.2 with 60% more starts, which moved a mean of six sites by 0.1. Most hardly moved, and a few by 1 eV or more. Those starts moved HSE06's vertical levels by 0.4 eV, and formation energies in both HSE06 and r²SCAN by 0.2, apart from two sites in Si₃N₄. Where we compared them, HSE06's gaps of such cells lay from about 1.5 eV under measured ones (SiO₂ and AlN) to about 1 over (Nb₂O₅), so whether a level near an edge is in a real film's gap isn't settled.", "check_against_measurements": "In HSE06, eleven vertical levels in amorphous oxides were 0.9 eV from measured absorption, photoemission and detrapping energies (root mean square), which misses our bar of 0.6, though an absorption also has the attraction that these leave out. The error in a change was 1.2 eV, against 2.1 for predicting none. HSE06's thermodynamic levels in two silicate glasses failed against redox potentials in melts: under 80% of pairs were in order, and changes were worse than predicting none. A melt compensates each charge and these cells don't, and the errors follow the defect's charge, by about 1 eV for each unit.", "definitions": "A level is the Fermi level at which two relaxed charges are equal in energy, whatever barrier lies between them. A vertical level keeps the atoms of its first charge, and has no attraction between electron and hole. Each method's edges are its own highest filled and lowest empty levels of the same cell with nothing added. They can be tail states, and they and the film's own traps can lie on the miscoordinated atoms that a fast quench leaves. U is the level at which a charge gains an electron less that at which it loses one. It is given only at sites where every carrier is on or beside the defect, so its mean needn't be the difference of the mean levels. A carrier counts as spread if under about half of it lies in a sphere of 15 atoms' volume. So small a cell can't hold a shallow, hydrogen-like state. A state with no unpaired electron is spin-restricted. Each method has its own state of each charge, which is the lowest that it found, except that one with a spread carrier has to be 0.7 eV lower to count, and one with a carrier trapped elsewhere 0.5 eV. Charges that weren't tried can be lower, as the film itself can trap further carriers. A bond is any contact within 0.45 Å of the covalent radii's sum that no third atom bridges at over 80°. Formation energies have the Fermi level at the method's own valence edge, and exchange atoms with F₂ molecules. They leave out what the glass itself gained, where undoing the defect shows a gain. An atom's spin or share is that in its Voronoi cell.", "charges_tried": ["0", "−1"], "site": "6 of 6", "place_angstrom": [3.45, 2.66, 9.67], "the_host_cells_atoms_by_number_of_bonds_in_r2scan": {"Hf": {"5": 1, "6": 12, "7": 19, "8": 4}, "O": {"2": 3, "3": 42, "4": 25, "5": 2}}, "structure_before_relaxing_made_from_the_r2scan_host": {"lattice_angstrom": [[11.318, 0.218, -0.187], [0.216, 10.967, -0.018], [-0.187, -0.018, 10.689]], "positions_angstrom": {"Hf1": [10.1, 7.27, 6.88], "Hf2": [10.08, 7.34, -0.16], "Hf3": [4.22, 4.71, 1.27], "Hf4": [3.18, 8.56, 7.41], "Hf5": [4.3, 5.72, 5.97], "Hf6": [0.74, 1.91, 9.26], "Hf7": [3.31, 7.65, 10.53], "Hf8": [9.92, 6.94, 3.65], "Hf9": [4.31, 1.42, 3.61], "Hf10": [8.03, 4.73, 6.18], "Hf11": [7.99, 10.23, 10.1], "Hf12": [1.18, 5.61, 9.34], "Hf13": [7.8, 1.91, 4.42], "Hf14": [5.63, 3.45, 8.88], "Hf15": [8.94, 9.8, 5.06], "Hf16": [10.22, 3.78, 3.94], "Hf17": [-0.33, 9.79, 8.67], "Hf18": [8.78, 4.35, 9.51], "Hf19": [6.71, 10.39, 2.45], "Hf20": [6.57, 7.14, 8.35], "Hf21": [2.04, 3.28, 3.38], "Hf22": [1.45, 6.5, 2.17], "Hf23": [1.15, 5.49, 5.66], "Hf24": [7.9, 4.55, 2.11], "Hf25": [3.75, 8.6, 3.21], "Hf26": [6.62, 7.55, 4.53], "Hf27": [10.22, 2.08, 1.03], "Hf28": [1.9, 0.21, 1.03], "Hf29": [3.78, 1.9, 6.77], "Hf30": [4.54, -0.04, 9.56], "Hf31": [0.54, 1.5, 5.99], "Hf32": [6.94, 7.34, 1.05], "Hf33": [6.18, 10.42, 6.59], "Hf34": [1.08, 9.06, 5.13], "Hf35": [10.05, 9.96, 1.89], "Hf36": [8.76, 1.84, 7.6], "O37": [9.69, 5.17, 2.56], "O38": [3.11, 9.21, 5.15], "O39": [9.78, 5.43, 5.28], "O40": [1.72, 8.12, 3.36], "O41": [7.88, 0.41, 6.14], "O42": [3.01, 9.28, 1.21], "O43": [3.91, 9.16, 9.28], "O44": [-0.02, 0.03, 1.91], "O45": [1.46, 3.71, 9.03], "O46": [4.67, 6.93, 7.61], "O47": [5.22, 1.12, 5.49], "O48": [6.82, 5.11, 8.75], "O49": [8.09, 9.11, 1.48], "O50": [5.84, 8.35, 2.53], "O51": [0.67, 3.43, 5.29], "O52": [7.43, 2.56, 8.99], "O53": [6.85, 9.63, 4.55], "O54": [2.89, 4.73, 4.82], "O55": [10.83, 1.2, 7.48], "O56": [6.56, 8.44, 6.69], "O57": [8.64, 3.49, 0.59], "O58": [6.64, 10.46, 8.54], "O59": [4.18, 3.32, 2.84], "O60": [8.41, 6.46, 7.53], "O61": [6.31, 1.42, 3.07], "O62": [10.65, 7.96, 8.67], "O63": [4.65, 7.15, 4.48], "O64": [10.56, 7.67, 1.81], "O65": [8.84, 0.55, 0.82], "O66": [4.28, 10.51, 7.26], "O67": [7.81, 4.04, 4.18], "O68": [8.43, 6.07, 0.42], "O69": [6.09, 5.48, 1.71], "O70": [6.28, 10.68, 0.41], "O71": [13.85, 1.58, 2.38], "O72": [8.97, 2.56, 2.78], "O73": [8.68, 7.77, 5.19], "O74": [9.27, 3.87, 7.57], "O75": [4.69, 10.48, 3.01], "O76": [0.48, 5.53, 3.71], "O77": [0.31, 5.68, 7.47], "O78": [3.1, 5.57, 10.33], "O79": [8.67, 10.98, 3.39], "O80": [-0.68, 5.29, -0.74], "O81": [1.95, 1.55, 7.47], "O82": [4.43, 3.86, 7.11], "O83": [10.03, 2.55, 9.59], "O84": [2.17, 4.61, 1.87], "O85": [4.95, 3.51, 10.67], "O86": [4.87, 1.65, 8.45], "O87": [10.4, 9.15, 3.78], "O88": [9.76, 2.22, 5.3], "O89": [2.78, 1.97, 4.98], "O90": [3.51, 6.84, 1.9], "O91": [2.57, 6.8, 6.28], "O92": [0.65, 10.94, 4.84], "O93": [10.21, 9.42, -0.15], "O94": [1.0, 6.91, 0.3], "O95": [5.38, 7.29, 10.3], "O96": [8.98, 0.03, 8.69], "O97": [7.32, 2.83, 6.29], "O98": [11.37, 7.46, 5.24], "O99": [12.01, 2.19, 11.05], "O100": [2.2, 7.41, 8.86], "O101": [10.13, 9.39, 6.61], "O102": [0.15, 2.76, 2.81], "O103": [7.8, 8.15, 9.74], "O104": [3.03, 0.9, 10.38], "O105": [7.86, 6.76, 3.06], "O106": [1.33, 9.34, 7.2], "O107": [0.72, -0.22, 9.83], "O108": [6.39, 5.84, 5.77], "F109": [3.45, 2.66, 9.67]}}, "gap_in_hse06_ev": 5.61, "gap_in_r2scan_ev": 4.49, "levels": [{"charges": "0/−1", "above_valence_edge_in_hse06_ev": 1.12, "below_conduction_edge_in_hse06_ev": 4.49, "above_valence_edge_in_r2scan_ev": 0.38, "notes_on_hse06": ["Here the spin changes on the atoms beside the F, and hardly on the F itself."]}], "vertical_levels": [{"from_charge": "0", "to_charge": "−1", "above_valence_edge_in_hse06_ev": 2.87, "below_conduction_edge_in_hse06_ev": 2.74}], "states_in_hse06": [{"charge": "0", "unpaired_electrons": 1, "carriers": "on or beside the defect", "lowest_of_the_charges_tried_at_fermi_levels": "below 1.12 eV", "formation_energy_in_hse06_ev": -0.86, "formation_energy_in_r2scan_ev": -1.21, "bonds_of_the_added_F": "Hf at 2.07, Hf at 2.08 Å", "atoms_with_most_spin": [{"atom": "O85", "spin": 0.76, "from_the_added_atom_angstrom": 2.5, "bonds": "Hf at 2.16, Hf at 2.16, Hf at 2.54 Å"}, {"atom": "O69", "spin": 0.15, "from_the_added_atom_angstrom": 3.1, "bonds": "Hf at 2.07, Hf at 2.15, Hf at 2.20 Å"}], "unpaired_electrons_tried_in_either_method": [1], "starts": {"HSE06": 1, "r²SCAN": 25}, "largest_force_ev_per_angstrom": 0.03, "relaxed_positions_of_atoms_that_moved_over_0.15_angstrom": {"Hf3": [4.08, 4.81, 1.37], "Hf14": [5.7, 3.45, 9.04], "O48": [6.8, 5.06, 8.49], "O57": [9.28, 3.69, 0.69], "O85": [6.71, 3.78, 10.92], "F109": [4.31, 3.4, 10.57]}}, {"charge": "−1", "unpaired_electrons": 0, "lowest_of_the_charges_tried_at_fermi_levels": "above 1.12 eV", "formation_energy_in_hse06_ev": 0.27, "formation_energy_in_r2scan_ev": -0.83, "correction_included_in_hse06_ev": -0.04, "bonds_of_the_added_F": "Hf at 2.12, Hf at 2.17 Å", "unpaired_electrons_tried_in_either_method": [0], "starts": {"HSE06": 1, "r²SCAN": 16}, "largest_force_ev_per_angstrom": 0.018, "relaxed_positions_of_atoms_that_moved_over_0.15_angstrom": {"Hf2": [10.38, 7.32, -0.14], "Hf3": [4.34, 4.85, 1.35], "Hf6": [0.86, 1.8, 9.24], "Hf10": [7.9, 4.66, 6.29], "Hf11": [7.87, 10.38, 10.09], "Hf12": [1.32, 5.52, 9.31], "Hf13": [7.81, 1.81, 4.54], "Hf14": [5.72, 3.45, 9.39], "Hf15": [8.8, 9.62, 5.03], "Hf18": [8.88, 4.47, 9.52], "Hf24": [7.65, 4.15, 2.16], "Hf26": [6.64, 7.32, 4.12], "Hf29": [3.82, 2.09, 6.77], "Hf32": [7.06, 7.48, 0.96], "Hf36": [8.8, 1.85, 7.78], "O37": [9.24, 5.22, 2.73], "O43": [4.07, 9.07, 9.33], "O46": [4.72, 7.04, 7.47], "O48": [6.69, 4.97, 8.51], "O49": [7.95, 9.38, 1.3], "O50": [5.76, 8.46, 2.33], "O52": [7.47, 2.57, 9.23], "O53": [6.74, 9.45, 4.53], "O54": [2.81, 4.9, 4.62], "O56": [6.77, 8.61, 6.99], "O57": [8.98, 3.71, 0.67], "O58": [6.61, 10.89, 8.52], "O60": [8.41, 6.4, 7.68], "O64": [10.76, 7.59, 1.84], "O67": [7.7, 3.89, 4.31], "O68": [8.56, 6.33, 0.01], "O69": [6.34, 5.82, 2.42], "O70": [6.15, 10.95, 0.41], "O73": [8.6, 7.59, 5.19], "O76": [0.36, 5.42, 3.64], "O80": [-0.48, 5.22, -0.72], "O82": [4.28, 4.01, 6.87], "O85": [6.09, 4.07, 11.29], "O86": [4.74, 1.9, 8.56], "O93": [10.03, 9.32, -0.1], "O94": [1.19, 6.89, 0.3], "O95": [5.32, 6.93, 10.49], "O97": [7.39, 2.7, 6.46], "O103": [7.23, 8.45, 9.73], "O104": [2.78, 0.81, 10.15], "O105": [8.17, 7.53, 2.79], "O107": [0.57, -0.32, 9.9], "F109": [4.0, 3.21, 10.68]}}]}